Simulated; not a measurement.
{"material": "amorphous C₅₈H₂₈Si₁₄ at 1.901 g/cm³", "nominal_atomic_percent": {"C": 58.0, "H": 28.0, "Si": 14.0}, "how_its_cells_were_made": "Learned potentials (NEPs) cooled 6 melts of about 122 atoms (starting temperature 3900 to 4000 K) at 8.5 to 35 K/ps, at the stated density. Of several coolings of each, the amorphous one of lowest energy was annealed by the learned potential PET-MAD. The amorphous ones were 6 from NEP89. VASP, in r²SCAN+rVV10 without spin, then relaxed each glass's atoms at 0 K. Springs hindered gas molecules from forming while it was hot. The density is an input. So fast a quench leaves far more dangling bonds than a real film has, and the composition may really crystallise or unmix.", "remarks": ["Some of these results are doubtful; see the notes after them."], "cell": "Number 6 of 6. One cell's values scatter about the glass's.", "atoms_in_the_cell": {"C": 70, "H": 34, "Si": 17}, "structure": {"method": "A learned potential's quench, last relaxed in r²SCAN+rVV10 by our DFT code.", "cubic_cell_side_angstrom": 10.571, "positions_angstrom": {"C": [[8.05, 5.94, 8.3], [2.41, 2.3, 5.26], [8.73, 1.73, 1.93], [10.33, 6.66, 4.89], [7.24, 9.26, 3.98], [9.01, 7.94, 10.44], [4.55, 1.5, 0.35], [7.83, 0.74, 2.29], [0.61, 7.81, 1.33], [7.6, 1.26, 5.48], [3.79, 2.8, 2.51], [6.19, 10.39, 0.01], [8.93, 1.36, 5.83], [6.67, 1.16, 6.57], [3.16, 3.43, 0.3], [1.74, 5.3, 0.76], [2.57, 4.33, 1.2], [2.26, 4.79, 9.05], [10.39, 10.42, 7.83], [7.38, 3.59, 2.67], [1.39, 7.04, 9.63], [5.7, 10.33, 9.27], [3.05, 3.64, 9.43], [6.64, 6.98, 6.78], [6.49, 8.14, 4.06], [8.59, 3.68, 8.88], [6.95, 5.18, 4.43], [3.69, 2.88, 8.41], [3.87, 2.49, 1.03], [10.25, 4.86, 2.74], [1.67, 5.65, 9.96], [3.22, 3.44, 5.8], [5.06, 8.69, 7.53], [2.4, 6.35, 3.34], [4.3, 7.12, 5.77], [8.87, 3.32, 7.46], [7.35, 7.13, 8.1], [8.54, 3.15, 2.13], [3.57, 7.2, 2.75], [3.72, 3.57, 7.08], [7.85, 8.57, 10.12], [9.63, 8.05, 1.21], [6.01, 9.15, 8.53], [4.05, 5.63, 5.84], [2.46, 9.07, 10.55], [3.73, 9.32, 7.42], [9.62, 4.12, 1.8], [7.08, 8.27, 8.91], [8.06, 10.04, 1.54], [4.44, 4.9, 7.09], [10.13, 1.25, 7.99], [10.26, 5.22, 5.22], [5.46, 0.63, 0.89], [10.04, 1.32, 1.43], [9.2, 7.38, 4.66], [10.13, 4.43, 4.13], [7.22, 4.94, 3.14], [5.36, 1.4, 6.39], [9.29, 1.92, 7.14], [2.9, 4.94, 3.66], [7.34, 9.63, 0.45], [1.42, 7.98, 0.09], [10.43, 10.45, 1.55], [9.35, 9.39, 1.92], [1.03, 9.7, 8.1], [8.25, 4.95, 9.29], [3.0, 4.08, 2.59], [3.41, 4.7, 5.02], [5.33, 7.64, 6.72], [2.31, 1.2, 6.32]], "H": [[8.65, 2.88, 9.62], [7.54, 5.75, 2.49], [9.44, 7.23, 9.74], [3.19, 8.01, 2.14], [7.03, 0.65, 7.46], [9.13, 7.27, 1.81], [0.06, 1.8, 8.79], [8.2, 5.48, 7.32], [4.36, 5.49, 8.0], [3.43, 8.58, 0.13], [10.52, 5.48, 7.9], [5.5, 4.59, 7.05], [4.18, 6.57, 2.09], [6.63, 2.86, 2.93], [6.71, 4.33, 5.07], [8.04, 3.59, 6.8], [9.96, 3.37, 4.27], [10.29, 7.48, 7.49], [9.87, 4.24, 0.75], [1.41, 2.72, 5.04], [1.11, 8.67, 3.77], [9.53, 9.82, 7.52], [5.17, 2.04, 5.52], [5.56, 0.53, 1.95], [8.04, 5.15, 10.33], [10.5, 1.89, 0.62], [0.44, 10.13, 0.68], [2.38, 9.83, 0.76], [6.4, 5.93, 6.73], [2.23, 5.05, 8.01], [0.96, 3.52, 6.95], [4.77, 2.89, 2.98], [0.97, 8.54, 2.05], [2.1, 1.66, 7.29]], "Si": [[4.42, 10.4, 4.11], [4.3, 1.19, 9.12], [0.71, 0.93, 2.88], [10.37, 4.42, 6.9], [2.69, 8.06, 6.36], [6.81, 0.49, 3.87], [10.11, 0.31, 4.8], [7.42, 6.86, 5.0], [9.08, 9.07, 3.86], [0.97, 6.14, 2.13], [2.89, 1.5, 3.54], [4.62, 8.04, 4.09], [1.08, 7.8, 7.99], [2.72, 9.99, 8.88], [3.92, 0.27, 6.35], [1.44, 7.43, 4.54], [1.2, 10.28, 6.22]]}}, "density": {"method": "It's an input.", "g_per_cm3": 1.9}, "pressure": {"method": "The static pressure at that density, in r²SCAN+rVV10 by our DFT code.", "known_error": "It was within 1.5 GPa of VASP's in 19 films. It depends on the quench, and isn't a prediction of a deposited film's stress.", "gpa": 2.1}, "thermal_conductivity": {"method": "Calculated by the harmonic theory of Allen and Feldman, in r²SCAN+rVV10 without spin, by our plane-wave PAW DFT code. That relaxed the cell's atoms again at its volume, to 0.003 eV/Å, and found its force constants by perturbation theory, at 500 eV and the k-point (¼, ¼, ¼). They were interpolated to 4×4×4 wavevectors. The long-ranged forces of the Born charges are left out in this cell, where the filled and empty levels at that k-point, which may be a defect's, lie within 0.5 eV, and the levels there are smeared by 0.05 eV. A mode's diffusivity sums its couplings to the others by the heat flux, and we gave that sum's delta function a Gaussian's standard deviation of 2.2 meV, which is four spacings of the lower half of the modes. The modes have Bose–Einstein statistics, and the structure is frozen at every temperature. Anharmonicity, the long free paths of sound waves, any electrons' heat and a film's interfaces are left out.", "known_error": "It failed its check, and can read far too low. For 17 films of silicon nitride, silicon and carbon at room temperature, it gave a median 0.7 of the measured value, and 0.4 to 1.0 for eight in ten. It told them apart no better than one constant does. Hydrogenated silicon came out at a third of the measured value, and a bulk diamond-like carbon at under a tenth. Three carbon films read 0.8 to 1.5 at room temperature, and 0.4 to 0.9 at 100 K.", "at_300_k_w_per_m_k": 0.899, "along_x_y_and_z_at_300_k_w_per_m_k": [0.764, 1.1, 0.834], "by_temperature_w_per_m_k": {"100 K": 0.364, "150 K": 0.557, "200 K": 0.704, "250 K": 0.815, "300 K": 0.899, "400 K": 1.01, "500 K": 1.08, "600 K": 1.13}}, "notes_on_the_results": {"remarks": ["The cells together hold free molecules, which a real film might lose: 1 CH4."]}, "run_times": ["r²SCAN+rVV10 relaxation, perturbation theory and Allen–Feldman sums in our DFT code (121 atoms): 539 s on 16 vCPUs (AMD EPYC)."]}